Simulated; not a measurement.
{"formula": "Li2SrTiS4", "space_group": "I-42m", "property": "refractive index and optical absorption", "method": {"name": "r²SCAN by independent particles, moved to HSE06's gap, without excitons, local fields, phonons or spin–orbit coupling", "program": "dft", "known_error": "In our tests on 54 crystals with direct gaps over 1.2 eV, it missed the refractive index measured below the gap by 3% on average, while Abbe numbers were about a quarter too high, and absorption near the edge was often only half the measured."}, "notes": ["The onsets share the error of HSE06's gap. In our tests on 150 semiconductors to which it gave 1 to 4 eV, HSE06 missed the measured gap by 0.3 eV on average, and was up to about 1 eV too narrow in ionic ones.", "Coordinates of k are in the reciprocal axes of the conventional cell.", "The remaining notes are on the crystal's structure and ground state.", "The gap in r²SCAN is typically 20 to 30% too narrow, by our tests."], "values": {"refractive_index_at_long_wavelengths": 2.26, "electronic_permittivity": 5.13, "refractive_index_at_589_nm": 2.41, "refractive_index_at_589_nm_by_polarisation": {"across c": 2.41, "along c": 2.4}, "birefringence_at_long_wavelengths": 0.013, "birefringence_at_589_nm": 0.009, "abbe_number": 11, "onset_of_direct_absorption_at_1_per_μm_eV": 3.11, "onset_above_band_gap_eV": 0.17, "onset_of_direct_absorption_at_10_per_μm_eV": 3.51, "direct_absorption_at_589_nm_per_μm": 0, "efficiency_of_an_ideal_solar_cell_0.5_μm_thick_by_direct_absorption_percent": 3.3}, "structure": {"cell": {"a": 6.612, "c": 7.897}, "sites": [["Li", "4d", 0, 0.5, 0.25], ["Sr", "2a", 0, 0, 0], ["Ti", "2b", 0, 0, 0.5], ["S", "8i", 0.1995, 0.1995, 0.337]], "relaxed_in": "r²SCAN", "starting_structure": "a calculated one from the Alexandria database"}, "ground_state": {"method": "r²SCAN", "program": "dft", "energy_above_hull_meV_per_atom": 38, "magnetic_order": "none"}, "notes_on_the_results": {"notes": ["Every transition is moved up by 0.75 eV, which makes the least direct gap 2.93 eV, as in HSE06. That is also its band gap.", "The transition across r²SCAN's least direct gap, at the zone-boundary point k = (0, 0, 1), is forbidden or nearly so: its Kane energy 2|p|²/m is under 0.01 eV. The first transition at that point whose mean Kane energy is 1 eV or more lies 1.40 eV higher.", "Some polarisation reaches 1 per μm at 3.07 eV, and at 3.30 eV all of them do, a spread of 0.23 eV. By axis, it is first reached at 3.30 eV across c and 3.07 eV along c.", "Up to 10 eV, the mean ε₂, smoothed by 0.1 eV, has peaks of 4.5 at 4.0 eV, 10 at 5.3 eV, 4.7 at 6.9 eV and 4.9 at 8.0 eV.", "Sunlight (AM1.5G) offers 2.2 mA/cm² above the band gap of 2.93 eV, of which a film 500 nm thick on a mirror, with no reflection at its front, absorbs 1.4. With only the radiative loss of a perfect absorber with that gap, a film's efficiency would be 3.3%."]}, "run_times": {"this_property": ["HSE06 single point with band energies (8 atoms, 75 k-points, bands at 4 k-points): 8 s on 16 vCPUs (AMD EPYC).", "r²SCAN single point with independent-particle optics (8 atoms, 5×5×5 k-mesh, 70 bands, k·p interpolation between the k-points): 27 s on 4 vCPUs (Intel Xeon).", "r²SCAN single point with independent-particle optics (8 atoms, 5×5×5 k-mesh, 1 k-point for the optics, 24 empty bands): 11 s on 4 vCPUs (Intel Xeon).", "Together these used 4.7 vCPU-minutes."]}}